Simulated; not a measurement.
{"material": "amorphous SiO₂/largely crystalline HfO₂ with an oxide layer of 50% Al and 50% B", "family": "dipole layers between amorphous silica and largely crystalline hafnia", "design": {"dopant": "Al", "codopant": "B", "share": 50}, "added_cations_1e14_per_cm2": {"Al": 3.63, "B": 3.63}, "method": "Learned potentials made this structure. NEP89 quenched the two films, and PET-MAD relaxed them, and then, with every mass set to 25 u, melted the middle of the stack at 5000 K, held it at 3200 K for 4.5 ps, cooled it to 1400 K in 9 ps and then to 100 K, and relaxed it. r²SCAN at 500 eV (PAW, Γ point, dipole correction) then relaxed it for up to 12 steps, towards 0.12 eV/Å. Atoms tagged 0 stayed where the potentials put them, and those tagged 2 moved as one body. The undoped stacks' and crystalline oxides' values were calculated beforehand in the DFT code, with the same PAW files. A threshold shift is the vacuum step of a blank, which is the same stack with a layer of HfO₂, less this stack's.", "check_against_measurements": "This method missed its check: for six elements, differences between mean shifts were 0.32 V off, where 0.25 was allowed and predicting no change gives 0.44. That supports a large change's direction, and not its size. The other quantities are unchecked. Measured with Al alone, in other stacks: +40 mV for each 10¹⁴/cm² (Suarez-Segovia et al., IEEE Electron Device Letters), and +0.12 V for 0.56 nm of its oxide (Zheng et al., IEEE Transactions on Electron Devices, 2022). No measured shift was compared for B.", "limits": "There is no silicon channel, gate metal or fixed charge, and the layer was put at the interface by hand. The potentials have no explicit long-range electrostatics. PET-MAD's energies favour large dipoles more than r²SCAN's do, so it probably exaggerates differences between layers. The slab's free faces can set its gap. The melt's height is fixed by an assumed volume for each oxide, which the added thickness mostly repeats.", "note": "This is one small glass. Its step scatters from glass to glass by 0.6 to 1.2 V, depending on the layer, so only the mean of many is a prediction. A state's shares are as the DFT code divides it among the atoms, and another division would give other shares.", "zero_of_the_shifts": "The blank only adds HfO₂ to HfO₂, which should shift nothing, yet its vacuum step lies 0.26 ± 0.05 V from that of the stack with no layer, for an unknown cause. So the zero of these shifts is unsure by about that much, and those from the blank were mostly more negative than the measured ones.", "threshold_shift_of_all_cells_V": {"mean": 0.003, "standard_error": 0.094, "cells": 128, "mean_from_the_stack_with_no_layer": 0.268}, "r2SCAN": {"vacuum_step_hafnia_less_silica_eV": -0.101, "slab_gap_eV": 4.02, "highest_filled_state_shares": {"O": 0.95, "Si": 0.0, "Hf": 0.04, "Al": 0.01, "B": 0.0}, "lowest_empty_state_shares": {"O": 0.38, "Si": 0.0, "Hf": 0.62, "Al": 0.0, "B": 0.0}, "threshold_shift_V": -1.574, "largest_force_left_eV_per_angstrom": 0.098, "dopants": {"Al": {"effective_coordination_number": 4.12, "oxygen_bond_angstrom": 1.773, "share_of_its_oxygens_on_Si": 0.35, "share_of_its_oxygens_on_Hf": 0.59}, "B": {"effective_coordination_number": 2.96, "oxygen_bond_angstrom": 1.368, "share_of_its_oxygens_on_Si": 0.27, "share_of_its_oxygens_on_Hf": 0.64}}, "Si_O_Si_bridges": 42, "oxygens_on_one_Si": 11, "O_O_bonds": 0}, "structure_from_the_learned_potentials": {"cell_angstrom": [10.5, 10.5, 29.0], "elements": "O O O Si O O O Si Si Si O O O O Si O O O O O O O O O O Si Si O O O Si Si O Si O O Si O O O Si Si Si O Si O O Si O O O O O O O O Si O Si O O Si Si O Si O Si Si O Si O O O Hf O O Hf O O Hf O O O Hf O O Hf Hf Hf O O Hf Hf O O O Hf Hf O O O O O O O Hf O Hf Hf Hf O O O O O O O Hf O O Hf O O Hf O Hf O O O Hf Hf O Hf O O O O O O O O Hf Hf O O O O Al O O B O B O O B O B Al O O Al O Al", "tags": "10011101101011011000001010011010111000100000101001110010001011000011011122122111111212222111221121222212211112121222111122112111111121211222212111111111111111111111", "positions_angstrom": [[8.328, 9.991, 12.61], [8.244, 7.063, 5.408], [1.873, 1.411, 7.227], [3.214, 5.442, 11.502], [2.238, 9.707, 15.218], [2.417, 6.191, 10.334], [1.326, 9.439, 7.496], [8.833, 5.397, 11.068], [9.726, 2.536, 9.891], [7.905, 9.722, 8.704], [8.323, 2.146, 10.64], [9.821, 8.393, 6.686], [9.929, 6.128, 11.884], [6.524, 2.694, 12.885], [4.308, 3.884, 6.617], [1.272, 8.137, 11.79], [5.971, 3.168, 10.236], [9.495, 9.501, 9.033], [7.973, 9.884, 5.493], [5.726, 4.216, 5.893], [7.394, 2.097, 5.76], [3.8, 10.243, 7.722], [10.29, 9.485, 14.244], [7.485, 3.846, 7.81], [7.91, 5.997, 9.827], [7.238, 3.66, 6.197], [0.405, 1.994, 6.977], [0.529, 2.255, 10.781], [7.861, 4.417, 11.834], [1.698, 5.361, 7.963], [4.821, 7.801, 12.582], [2.68, 9.256, 8.344], [3.622, 4.016, 10.82], [2.299, 9.282, 11.449], [10.154, 1.364, 13.015], [7.784, 0.582, 7.823], [1.443, 4.853, 6.433], [3.001, 4.612, 5.922], [6.504, 6.57, 16.523], [8.394, 4.509, 5.418], [8.338, 4.94, 8.668], [3.43, 1.327, 7.617], [1.965, 6.646, 8.902], [0.536, 7.417, 8.959], [6.981, 9.638, 11.778], [4.382, 4.26, 8.22], [9.472, 4.232, 9.749], [0.031, 8.687, 8.089], [7.431, 8.528, 7.665], [2.38, 9.644, 9.869], [3.795, 8.886, 11.934], [5.88, 0.191, 12.248], [0.649, 3.451, 6.34], [0.347, 5.81, 5.629], [7.18, 9.744, 10.145], [4.195, 2.248, 6.53], [9.213, 5.822, 5.944], [9.158, 5.789, 7.571], [7.096, 3.021, 11.433], [9.852, 1.128, 6.096], [4.496, 6.308, 11.961], [0.993, 1.547, 12.177], [8.248, 0.815, 6.269], [3.086, 7.684, 8.284], [8.273, 8.459, 6.25], [10.147, 2.132, 8.372], [0.928, 8.722, 15.124], [4.466, 3.315, 9.599], [3.798, 1.894, 9.089], [9.334, 0.146, 13.72], [2.967, 5.562, 15.564], [6.354, 8.172, 12.123], [9.143, 0.957, 21.316], [5.219, 9.793, 22.017], [3.917, 7.782, 17.336], [3.945, 2.651, 23.214], [5.418, 6.114, 21.704], [1.492, 8.464, 18.947], [9.496, 7.884, 20.975], [3.253, 4.47, 19.143], [2.281, 6.208, 19.724], [7.258, 4.78, 18.398], [7.139, 8.831, 19.035], [2.838, 7.676, 22.961], [5.044, 2.489, 19.564], [1.051, 4.327, 21.521], [5.312, 2.581, 21.674], [7.772, 0.914, 22.852], [0.381, 6.323, 21.504], [2.127, 0.449, 17.849], [1.584, 4.599, 17.821], [8.951, 3.872, 19.072], [2.598, 4.33, 22.824], [3.399, 9.631, 23.409], [8.924, 3.755, 21.088], [7.256, 6.667, 20.696], [10.48, 2.525, 21.781], [3.755, 0.972, 19.119], [6.018, 8.062, 22.506], [6.867, 5.901, 23.201], [3.805, 4.234, 21.178], [6.333, 4.299, 21.297], [7.652, 2.174, 18.795], [8.732, 9.435, 22.814], [1.144, 8.271, 22.051], [6.806, 6.83, 18.748], [4.086, 1.625, 12.139], [3.332, 0.733, 15.843], [4.491, 6.715, 15.784], [7.994, 7.535, 22.376], [0.219, 4.445, 14.762], [9.141, 2.584, 23.334], [2.493, 2.604, 19.152], [1.468, 2.66, 23.386], [1.569, 6.085, 23.265], [1.122, 0.668, 21.846], [4.428, 9.646, 19.688], [7.988, 0.135, 19.025], [8.129, 0.042, 17.12], [5.017, 6.437, 19.492], [10.23, 9.764, 21.253], [3.872, 7.704, 21.303], [0.496, 8.506, 16.69], [6.018, 3.09, 17.756], [6.156, 10.471, 23.592], [2.087, 4.157, 14.631], [6.175, 2.868, 15.844], [9.932, 10.071, 19.242], [5.758, 5.279, 14.726], [3.451, 7.943, 19.249], [0.966, 2.501, 17.732], [4.664, 1.146, 17.341], [7.905, 4.227, 22.699], [7.995, 5.03, 15.246], [6.436, 0.852, 21.287], [9.716, 3.475, 17.182], [4.553, 4.46, 17.688], [6.666, 2.666, 23.182], [9.297, 5.96, 22.712], [3.822, 0.854, 21.338], [4.024, 5.942, 23.223], [0.724, 6.486, 18.136], [2.698, 1.05, 22.985], [9.718, 6.167, 17.008], [10.365, 0.761, 16.859], [8.709, 0.842, 15.032], [4.646, 7.826, 14.175], [0.702, 9.795, 17.909], [2.037, 2.613, 12.909], [2.25, 2.433, 15.851], [4.882, 0.79, 12.929], [10.097, 5.695, 19.591], [9.081, 0.588, 16.33], [10.47, 2.494, 19.506], [4.555, 0.69, 14.251], [3.447, 2.557, 12.864], [1.06, 7.301, 14.389], [6.858, 5.631, 15.528], [0.859, 6.766, 12.75], [2.106, 5.38, 12.709], [1.791, 0.184, 12.085], [9.536, 4.797, 15.971], [4.028, 3.44, 13.73], [5.806, 3.51, 14.291]]}, "structure_after_r2SCAN": {"cell_angstrom": [10.5, 10.5, 29.0], "elements": "O O O Si O O O Si Si Si O O O O Si O O O O O O O O O O Si Si O O O Si Si O Si O O Si O O O Si Si Si O Si O O Si O O O O O O O O Si O Si O O Si Si O Si O Si Si O Si O O O Hf O O Hf O O Hf O O O Hf O O Hf Hf Hf O O Hf Hf O O O Hf Hf O O O O O O O Hf O Hf Hf Hf O O O O O O O Hf O O Hf O O Hf O Hf O O O Hf Hf O Hf O O O O O O O O Hf Hf O O O O Al O O B O B O O B O B Al O O Al O Al", "tags": "10011101101011011000001010011010111000100000101001110010001011000011011122122111111212222111221121222212211112121222111122112111111121211222212111111111111111111111", "positions_angstrom": [[8.24, 9.822, 12.47], [8.244, 7.063, 5.408], [1.873, 1.411, 7.227], [3.155, 5.318, 11.481], [2.08, 9.26, 15.094], [2.425, 6.114, 10.298], [1.326, 9.439, 7.496], [8.724, 5.3, 11.069], [9.678, 2.476, 9.878], [7.905, 9.722, 8.704], [8.266, 2.06, 10.571], [9.821, 8.393, 6.686], [9.839, 6.025, 11.836], [6.433, 2.483, 12.769], [4.308, 3.884, 6.617], [1.24, 7.962, 11.746], [5.964, 3.144, 10.161], [9.495, 9.501, 9.033], [7.973, 9.884, 5.493], [5.726, 4.216, 5.893], [7.394, 2.097, 5.76], [3.8, 10.243, 7.722], [10.152, 9.232, 14.103], [7.485, 3.846, 7.81], [7.838, 5.942, 9.831], [7.238, 3.66, 6.197], [0.405, 1.994, 6.977], [0.439, 2.112, 10.783], [7.781, 4.297, 11.826], [1.698, 5.361, 7.963], [4.774, 7.659, 12.502], [2.68, 9.256, 8.344], [3.58, 3.909, 10.801], [2.228, 9.145, 11.431], [10.025, 1.177, 13.007], [7.784, 0.582, 7.823], [1.443, 4.853, 6.433], [3.001, 4.612, 5.922], [6.424, 6.189, 16.366], [8.394, 4.509, 5.418], [8.338, 4.94, 8.668], [3.43, 1.327, 7.617], [1.965, 6.646, 8.902], [0.536, 7.417, 8.959], [6.877, 9.498, 11.688], [4.382, 4.26, 8.22], [9.426, 4.182, 9.76], [0.031, 8.687, 8.089], [7.431, 8.528, 7.665], [2.337, 9.603, 9.87], [3.733, 8.741, 11.876], [5.76, 0.017, 12.157], [0.649, 3.451, 6.34], [0.347, 5.81, 5.629], [7.097, 9.692, 10.075], [4.195, 2.248, 6.53], [9.213, 5.822, 5.944], [9.158, 5.789, 7.571], [7.04, 2.907, 11.374], [9.852, 1.128, 6.096], [4.451, 6.157, 11.933], [0.862, 1.371, 12.172], [8.248, 0.815, 6.269], [3.086, 7.684, 8.284], [8.273, 8.459, 6.25], [10.147, 2.132, 8.372], [0.705, 8.377, 15.004], [4.454, 3.299, 9.58], [3.798, 1.894, 9.089], [9.202, -0.084, 13.635], [2.811, 5.412, 15.437], [6.285, 8.01, 11.975], [8.859, 0.436, 21.108], [4.936, 9.273, 21.809], [3.955, 7.452, 17.222], [3.662, 2.13, 23.007], [5.135, 5.593, 21.497], [1.283, 7.981, 18.727], [9.225, 7.365, 20.754], [3.023, 3.98, 18.928], [2.042, 5.704, 19.464], [7.012, 4.304, 18.194], [6.888, 8.367, 18.899], [2.555, 7.156, 22.753], [4.78, 1.994, 19.367], [0.767, 3.806, 21.314], [5.029, 2.06, 21.466], [7.489, 0.393, 22.645], [0.097, 5.802, 21.296], [1.894, -0.024, 17.673], [1.387, 4.124, 17.504], [8.7, 3.39, 18.87], [2.315, 3.809, 22.616], [3.116, 9.111, 23.202], [8.65, 3.246, 20.878], [6.995, 6.141, 20.488], [10.196, 2.004, 21.574], [3.508, 0.475, 18.938], [5.734, 7.542, 22.298], [6.584, 5.381, 22.994], [3.521, 3.713, 20.971], [6.049, 3.779, 21.09], [7.399, 1.699, 18.623], [8.449, 8.914, 22.607], [0.86, 7.751, 21.844], [6.534, 6.362, 18.569], [3.956, 1.454, 12.017], [3.152, 0.307, 15.691], [4.413, 6.462, 15.607], [7.71, 7.015, 22.168], [0.102, 4.027, 14.59], [8.858, 2.063, 23.126], [2.25, 2.127, 18.937], [1.184, 2.139, 23.179], [1.285, 5.565, 23.058], [0.839, 0.147, 21.638], [4.182, 9.152, 19.532], [7.732, -0.333, 18.885], [7.881, -0.416, 16.97], [4.75, 5.904, 19.305], [9.946, 9.243, 21.045], [3.588, 7.183, 21.095], [0.199, 8.118, 16.522], [5.79, 2.609, 17.588], [5.872, 9.95, 23.384], [1.985, 3.847, 14.688], [5.964, 2.444, 15.677], [9.68, 9.574, 19.048], [5.598, 4.977, 14.579], [3.228, 7.456, 19.067], [0.723, 2.014, 17.544], [4.468, 0.645, 17.178], [7.621, 3.707, 22.492], [7.804, 4.555, 15.042], [6.152, 0.332, 21.08], [9.482, 2.998, 16.974], [4.316, 3.957, 17.474], [6.382, 2.146, 22.975], [9.014, 5.439, 22.504], [3.538, 0.334, 21.131], [3.74, 5.421, 23.016], [0.491, 6.002, 17.918], [2.414, 0.53, 22.777], [9.523, 5.701, 16.757], [10.125, 0.315, 16.72], [8.477, 0.521, 14.93], [4.651, 7.688, 14.095], [0.462, 9.342, 17.762], [1.918, 2.43, 12.867], [2.087, 2.01, 15.722], [4.705, 0.566, 12.789], [9.87, 5.178, 19.354], [8.831, 0.174, 16.215], [10.217, 2.001, 19.299], [4.313, 0.384, 14.074], [3.317, 2.356, 12.786], [0.811, 6.957, 14.298], [6.73, 5.254, 15.371], [0.804, 6.55, 12.648], [2.029, 5.186, 12.637], [1.66, 0.005, 12.095], [9.356, 4.308, 15.759], [3.906, 3.203, 13.67], [5.687, 3.217, 14.184]]}, "run_times": ["melt and quench of 2 cells with the learned potential PET-MAD, 64 runs (164 atoms): 2,103 to 6,297 s each on 4 vCPUs (AMD EPYC, Intel Xeon).", "r²SCAN relaxation, 128 runs (164 atoms): 118 to 925 s each on 16 vCPUs (AMD EPYC, Intel Xeon).", "HSE06 single point, 4 runs (164 atoms): 369 to 558 s each on 16 vCPUs (AMD EPYC)."]}